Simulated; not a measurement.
{"formula": "Sr2RuGa2", "space_group": "C2/m", "property": "plasma frequency and Fermi velocity", "method": {"name": "r²SCAN", "program": "The DFT code and BoltzTraP2 26.3.1", "known_error": "In our tests on 28 metals, its plasma frequencies missed the measured ones by 13% in the median and were mostly too high, most of all in the magnets Fe and FeSn, at 1.7 and 2.6 times the measured."}, "notes": ["BoltzTraP2 interpolated the bands from 637 irreducible k-points. The sums over the Fermi surface are at 300 K, without spin–orbit coupling. The plasma frequency is Drude's, unscreened. All electrons are taken to have one mean free path λ, which isn't calculated. Correlations that make electrons heavier are left out."], "values": {"plasma_frequency_eV": 2.6, "rms_fermi_velocity_1e5_m_per_s": 3.21, "resistivity_times_mean_free_path_1e-16_ohm_m2": 25.2, "lowest_plasma_frequency_eV": 1.63, "highest_plasma_frequency_eV": 3.54, "resistivity_times_mean_free_path_along_best_axis_1e-16_ohm_m2": 13.7, "resistivity_times_mean_free_path_along_worst_axis_1e-16_ohm_m2": 63.4}, "structure": {"cell": {"a": 11.622, "b": 4.477, "c": 11.434, "beta": 119.85}, "sites": [["Sr", "4i", 0.0012, 0, 0.1597], ["Sr", "4i", 0.1942, 0, 0.6131], ["Ru", "4i", 0.2908, 0, 0.1356], ["Ga", "4i", 0.3163, 0, 0.9296], ["Ga", "4i", 0.4881, 0, 0.3666]], "relaxed_in": "r²SCAN", "starting_structure": "a calculated one from the Alexandria database"}, "ground_state": {"method": "r²SCAN", "program": "dft", "energy_above_hull_meV_per_atom": 60, "magnetic_order": "none"}, "notes_on_the_results": {"notes": ["The plasma frequency is 3.54 eV along b, 2.25 at 17° from the normal to the ab plane and 1.63 at 17° from a, with a root mean square of 2.60. On their own k-mesh, these sums have 0.65 states per eV and atom at the Fermi level.", "The resistivity times λ is 13.7 × 10⁻¹⁶ Ω m² along b, 32.9 at 7° from [101] and 63.4 at 6° from [10−1], with a harmonic mean of 25.2."]}, "run_times": {"this_property": ["r²SCAN single point with band energies, 5 runs (10 atoms, 200 k-points): from 12 s (bands at 88 k-points) to 31 s (bands at 320 k-points) on 16 vCPUs (AMD EPYC), summing to 2.0 min.", "BoltzTraP2, band interpolation and Boltzmann transport, 3 runs (10 atoms, 7 bands): from 2 s (88 irreducible k-points) to 4 s (637 irreducible k-points) on 4 vCPUs (AMD EPYC), summing to 9 s.", "Together these used 32 vCPU-minutes."]}}